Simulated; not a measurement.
{"formula": "C3H2N2O3", "space_group": "P2_1/c", "property": "band gap under pressure", "method": {"name": "r²SCAN+rVV10, from cells of slightly less and more volume with the shape and atoms relaxed, at 0 K", "program": "dft", "known_error": "In our tests of r²SCAN on nine mostly stiff crystals without moments, the gap's dE/d ln V was on average 1.0 eV from the measured one and its dE/dP 7 meV per GPa, though a soft crystal's error per GPa can be many times that."}, "notes": ["Its molecules, chains or layers are only weakly bound to one another, so the modulus, and any slope per GPa, is rough.", "The remaining notes are on the crystal's structure and ground state.", "In a crystal of molecules, the gap in r²SCAN+rVV10 was typically 35 to 45% narrower than by G₀W₀ in our tests."], "caution": "Some of these results are doubtful; see the notes after them.", "structure": {"cell": {"a": 4.843, "b": 8.138, "c": 11.535, "beta": 112.84}, "sites": [["C", "4e", 0.028, 0.225, 0.2163], ["C", "4e", 0.1762, 0.2091, 0.3606], ["C", "4e", 0.4672, 0.1349, 0.7901], ["H", "4e", 0.1873, 0.1464, 0.595], ["H", "4e", 0.4117, 0.6884, 0.5149], ["O", "4e", 0.0762, 0.1344, 0.4267], ["O", "4e", 0.2082, 0.6637, 0.3513], ["O", "4e", 0.3242, 0.553, 0.7087], ["N", "4e", 0.2177, 0.1797, 0.6851], ["N", "4e", 0.4347, 0.2043, 0.8944]], "relaxed_in": "r²SCAN+rVV10", "starting_structure": "a calculated one from the Materials Cloud three-dimensional crystals database, as copied in the data set Massive Atomic Diversity"}, "values": {"gap_slope_with_pressure_meV_per_GPa": -48.6, "gap_slope_with_log_volume_eV": 0.93, "least_direct_gap_slope_with_log_volume_eV": 1.23, "hydrostatic_bulk_modulus_GPa": 19.2}, "ground_state": {"method": "r²SCAN+rVV10", "program": "dft", "energy_above_hull_meV_per_atom": 99, "band_gap_eV": 3.04, "magnetic_order": "none"}, "notes_on_the_results": {"notes": ["With 2% less and more volume (steps of 0.02 in ln V), and the shape and atoms relaxed, the pressure changes by +0.41 and −0.36 GPa, which is a bulk modulus of 19.2 GPa. Each 1% of volume changes a by 0.33%, b by 0.56% and c by 0.16%, and the angles too.", "The r²SCAN+rVV10 gap changes by −19 meV when squeezed and by +18 meV when stretched, so dE/d ln V is 0.93 eV and dE/dP is −48.6 meV per GPa.", "The least direct gap changes by −25 meV when squeezed and by +24 meV when stretched, so its dE/d ln V is 1.23 eV and its dE/dP is −63.9 meV per GPa.", "A slope of under 1 eV in the volume is within the method's error, so even its sign is unsure."]}, "run_times": {"this_property": ["r²SCAN+rVV10 relaxation in a fixed cell, 9 runs (40 atoms, 96 k-points): from 13 s (1 step) to 78 s (7 steps) on 16 vCPUs (Intel Xeon), summing to 6.4 min.", "r²SCAN+rVV10 single point with band energies, 3 runs (40 atoms): from 15 s (30 k-points, bands at 57 k-points) to 21 s (30 k-points, bands at 58 k-points) on 16 vCPUs (Intel Xeon), summing to 55 s.", "Together these used 2.0 vCPU-hours."]}}